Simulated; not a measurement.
{"formula": "MgV2O4", "space_group": "P-1", "property": "orbital make-up of the electronic states", "method": {"name": "r²SCAN+U (U = 1 eV on V), with Löwdin's projections of the states", "program": "our DFT code", "known_error": "In our tests on eleven compounds of Cr to Ni, VASP's U, which acts on other orbitals than our DFT code's, gave the d states 1 to 9 points more of the valence edge, in one made the lowest empty state another band's, and moved the d states' centre up by up to 0.4 eV and the anion's p down by up to 0.6 in the five where those were compared, while another choice of orbitals often changes a share by 10 to 60% of itself."}, "notes": ["Our DFT code projects the states on free atoms' orbitals, made orthogonal by Löwdin's method, and our own script averages over energy, so counts and shares are approximate.", "A shell's centre is the mean energy of the middle 80% of its filled states, over all its element's atoms, and its marks are the means around their 10% and 90% points. Its count includes its share of the bonds, so a formally empty shell has one too.", "What a shell has below the lowest energy that is counted, as in the 2s bands of N, O and F, is left out, so its count can be short.", "Energies are from the valence-band top, and states are counted down to −12 eV. A shell may have gaps between its marks, so its centre is a mean and needn't be a level. Weight in a distant band can pull a mark far out, and the centre too.", "The U lowers the filled states of the shell that it acts on and raises the empty ones, so these figures depend on its size.", "The shares of the highest filled and the lowest empty state are means over any states that are degenerate with them. Those within 0.3 eV can differ, since a flatter band nearby can outweigh that state.", "The rest of the states lies in shells that aren't named, such as most elements' outer s, or in no orbital, as between the atoms. Most metals' empty p shells aren't projected on, so their neighbours' counts and shares take in part of that weight.", "The remaining notes are on the crystal's structure and ground state.", "In our tests on oxides, the gap in r²SCAN with a U missed measured ones by 0.5 eV on average, and was about as often too wide as too narrow.", "r²SCAN+U can choose the wrong magnetic order, or give one to a crystal that really has none.", "With a U, an order of the d orbitals can distort a crystal far more than it really does."], "caution": "The crystal's structure or ground state is in some doubt; see the notes after the results.", "values": {"filled_shells": {"V 3d": {"electrons_per_atom": 3.1, "centre_eV": -2.57, "lower_mark_eV": -6.1, "upper_mark_eV": -0.3}, "O 2p": {"electrons_per_atom": 5.1, "centre_eV": -4.53, "lower_mark_eV": -6.3, "upper_mark_eV": -2.8}}, "shares_within_0.3_eV_of_the_valence_band_top_percent": {"V 3d": 72, "O 2p": 26, "the rest": 2}, "shares_within_0.3_eV_of_the_conduction_band_bottom_percent": {"V 3d": 86, "O 2p": 11, "the rest": 2}, "shares_of_the_highest_filled_state_percent": {"V 3d": 68, "O 2p": 30, "the rest": 2}, "shares_of_the_lowest_empty_state_percent": {"V 3d": 88, "O 2p": 8, "the rest": 3}}, "structure": {"cell": {"a": 2.959, "b": 5.135, "c": 5.189, "alpha": 103.39, "beta": 105.72, "gamma": 90.68}, "sites": [["Mg", "1a", 0, 0, 0], ["V", "2i", 0.2359, 0.7339, 0.4615], ["O", "2i", 0.142, 0.3515, 0.2966], ["O", "2i", 0.3748, 0.1062, 0.7409]], "relaxed_in": "r²SCAN+U (U = 1 eV on V)", "starting_structure": "a calculated one from the Materials Project"}, "ground_state": {"method": "r²SCAN+U", "program": "our DFT code", "energy_above_hull_meV_per_atom": 57, "magnetic_order": "antiferromagnetic"}, "notes_on_the_results": {"notes": ["The remaining notes are on the crystal's structure and ground state.", "The crystal's relaxation began in space group C2/m with 7 atoms in the primitive cell, and didn't keep that symmetry.", "The crystal lies 57 meV per atom above another structure of this formula, one from the Materials Project in space group I4_1/a.", "The electrons with a U may settle in several states, and this is the lowest that a search found in this cell."]}, "run_times": {"this_property": ["Our DFT code, r²SCAN+U single point with density of states (14 atoms, 150 k-points, 1,584-point k-mesh for the density of states, spin-polarised): 92 s on 16 vCPUs (AMD EPYC)."]}}